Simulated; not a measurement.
{"film": "amorphous In–Ga oxide (In:Ga = 1:1)", "defect": "one added H", "method": "Plane-wave PAW DFT in VASP 6.6.1, with the potentials In_d, Ga_d_GW, Zn, O and H, at 450 eV, in a periodic amorphous cell of about 72 metal atoms, made self-consistent at the one k-point (¼, ¼, ¼). Each run begins with a rough one in PBEsol, which in a charged cell gives a BRMIX warning, as it starts from neutral atoms. Every run is a single point at a structure that r²SCAN relaxed in our DFT code, in a cell that a learned potential had quenched. A defect's structure is a minimum from a search about one site. It needn't be the lowest there, nor its charge the stable one. The cell has one defect for about 100 O, and a uniform background cancels any charge. Its O are matched to the perfect film's by the least movement, which also names any vacant site, and a distance from the defect is from the nearest of that site and its H. The O K edge is the absorption of X-rays by one O's 1s electron, in the dipole approximation, as the mean of three polarisations. The cell is made self-consistent, without spin, with a whole 1s electron or half of one taken from that O and from the cell, in the meta-GGA r²SCAN or LAK. With that density held, the empty levels are found at four special k-points. A line's energy is its level, plus the cost in total energy of the whole hole in the same functional, plus one constant for each method, which puts crystalline ZnO's highest peak at 537.6 eV, the median of seven published spectra, which span 1.1 eV. Lines are Gaussians, 1 eV wide at half height, and there are no vibrations or excitations of a second electron. Everything is for 528 to 548 eV. The edge is where the cross-section first reaches 0.25 Mb, the mean energy is weighted by it, and a peak is a maximum that stands out by 3% of the highest. An initial-state shift is the depth of r²SCAN's 1s level with no hole, less the mean in the perfect cell. For that, the levels of the half of the atoms that lie furthest from the defect are aligned with the perfect cell's. The O is the hydroxyl's, or at a vacancy the one within 4 Å whose level the vacancy changes most, up or down. It's compared with the O at the same site of the perfect film. A film's spectrum would be the mean over all its O. The initial-state shifts aren't corrected for the charged defect's periodic images or background. In, Ga and Zn count as bonded to O within 2.65, 2.35 and 2.5 Å, and to H within 2.45, 2.2 and 2.25, and H to O within 1.3.", "film's_making": "The film is modelled by 8 cubic, periodic and stoichiometric cells of 180 atoms, with no surface and no hydrogen of their own. A learned potential cooled each from a melt, at 10 K/ps from 1,900 to 700 K, at no pressure. r²SCAN relaxed the cells to zero pressure, though a cube keeps a shear stress of about 1 GPa, and aged them: it put a vacancy (neutral, and +2) or a proton at each O, or a hydride beside each metal atom, relaxed, undid that and relaxed again, and kept any form that was over 0.04 eV lower with no O–O or metal–metal bond. A wider search can still find lower ones. A sputtered or ALD film isn't made so, and its structure may differ.", "known_errors": "At three sites in r²SCAN with a whole hole, a 3×3×3 mesh in place of the four k-points changed the cross-section by 1% on average, and moved the edge and peaks by at most 0.1 eV, though a faint peak can come or go. No larger cell was tried, and no second code has repeated a spectrum.", "lab_check": "Six measured peaks of crystalline β-Ga₂O₃, In₂O₃ and Mg(OH)₂ were compared with our nearest ones. On the scale that we had fixed beforehand, from the highest peaks of ZnO and MgO, r²SCAN's with a whole hole were 1.0 eV off on average, or 30% of the peaks' spacing, which misses our bar of 15%. That matched different peaks of MgO, so after seeing the spectra we set the scale here on ZnO alone. On it the miss is 0.5 eV (15%) with a whole hole in either functional, which is no fresh test. Half a hole does as well on the oxides, but gives no separate first peak in the hydroxide. The heights weren't checked, and we found no measured spectrum of a film like these or of a defect.", "series": "O K edges: added H atoms in amorphous In–Ga oxide (In:Ga = 1:1)", "cell": {"name": "cell 1, site 163", "atoms_with_no_defect": "In36 Ga36 O108", "side_Å": 13.14, "film's_density_g/cm³": 6.02}, "charge": "+1", "hydrogen_is": "a hydroxyl", "atoms_within_4_Å_of_the_defect_or_described_below,_by_their_numbers_in_this_cell,_xyz_in_Å": "H 180: 0.00 0.00 0.00; O 75: -0.80 0.07 0.56; O 153: 1.77 -0.94 -0.31; O 163: 0.83 1.37 -1.44; In 30: 0.03 -0.60 2.63; In 7: -1.22 2.09 1.21; In 8: -2.52 0.05 -1.51; Ga 46: 2.20 -0.11 -1.96; O 87: -0.07 -2.50 1.58; O 76: -1.87 -1.95 -1.22; In 3: 2.89 0.46 0.82; In 2: -2.17 -2.08 1.01; O 96: 0.84 -0.97 -2.97; O 104: -0.14 1.50 2.90; Ga 42: 1.42 2.92 -0.55; O 144: -2.62 1.99 -0.57; In 6: 1.71 -2.84 0.48; O 121: 2.13 -0.49 2.54; O 170: 2.19 2.42 1.06; In 21: -0.18 -2.65 -2.20; Ga 53: -0.14 1.81 -2.95; O 136: -0.21 3.56 0.19; O 157: -3.63 -0.41 0.34; O 167: -1.56 0.71 -3.28; O 120: -2.10 -1.14 2.88; O 150: 3.50 1.14 -1.07", "O": "atom 75", "is": "a hydroxyl's O", "neighbours_(and_how_many_O_each_metal_has)": "In at 2.17 Å (5 O), In at 2.34 Å (6 O), In at 2.59 Å (7 O); H at 0.980 Å", "from_the_defect_Å": 0.98, "in_the_perfect_film": "In at 2.08 Å (5 O), In at 2.14 Å (6 O), In at 2.18 Å (6 O)", "moved_from_there_Å": 0.3, "initial-state_shift_in_r²SCAN_eV": 0.64, "of_which_the_change_from_the_perfect_film_eV": 1.32, "absorption_in_the_perfect_film": {"cross-section_in_Mb_at_every_0.5_eV_from_528_eV": {"r²SCAN, whole hole": "0.00 0.00 0.00 0.01 0.02 0.09 0.26 0.53 0.74 0.80 0.68 0.55 0.49 0.58 0.68 0.72 0.74 0.71 0.62 0.57 0.70 0.85 0.84 0.72 0.58 0.50 0.48 0.45 0.39 0.35 0.33 0.34 0.35 0.33 0.30 0.30 0.31 0.31 0.33 0.36 0.36", "r²SCAN, half a hole": "0.00 0.00 0.01 0.02 0.06 0.16 0.33 0.53 0.72 0.75 0.73 0.67 0.62 0.67 0.71 0.73 0.79 0.79 0.68 0.72 0.91 1.05 1.03 0.89 0.74 0.68 0.65 0.56 0.48 0.43 0.43 0.47 0.43 0.37 0.34 0.34 0.34 0.36 0.40 0.40 0.40", "LAK, whole hole": "0.00 0.00 0.00 0.01 0.03 0.09 0.27 0.51 0.69 0.75 0.66 0.55 0.52 0.62 0.70 0.70 0.69 0.66 0.58 0.56 0.69 0.82 0.81 0.71 0.58 0.50 0.48 0.46 0.39 0.34 0.33 0.33 0.34 0.32 0.29 0.29 0.31 0.31 0.33 0.35 0.35"}, "peaks_in_eV_(and_Mb)": {"r²SCAN, whole hole": "532.4 (0.80), 536.0 (0.74), 538.7 (0.87)", "r²SCAN, half a hole": "532.3 (0.76), 536.3 (0.80), 538.6 (1.06), 543.5 (0.47)", "LAK, whole hole": "532.4 (0.75), 535.2 (0.71), 538.7 (0.83)"}, "edge_eV": {"r²SCAN, whole hole": 530.98, "r²SCAN, half a hole": 530.78, "LAK, whole hole": 530.95}, "mean_energy_eV": {"r²SCAN, whole hole": 538.25, "r²SCAN, half a hole": 538.39, "LAK, whole hole": 538.24}}, "absorption_with_the_defect": {"cross-section_in_Mb_at_every_0.5_eV_from_528_eV": {"r²SCAN, whole hole": "0.00 0.00 0.00 0.00 0.00 0.00 0.00 0.00 0.01 0.06 0.21 0.42 0.60 0.70 0.66 0.67 0.79 1.01 1.31 1.29 1.04 0.96 1.10 1.17 0.95 0.75 0.59 0.46 0.38 0.32 0.30 0.30 0.28 0.29 0.29 0.30 0.33 0.35 0.35 0.34 0.34", "r²SCAN, half a hole": "0.00 0.00 0.00 0.00 0.00 0.00 0.00 0.01 0.04 0.12 0.25 0.41 0.56 0.60 0.57 0.57 0.63 0.74 0.87 0.92 0.86 0.80 0.99 1.46 1.70 1.56 1.15 0.80 0.60 0.47 0.43 0.37 0.34 0.34 0.36 0.38 0.39 0.39 0.37 0.37 0.38", "LAK, whole hole": "0.00 0.00 0.00 0.00 0.00 0.00 0.00 0.00 0.01 0.05 0.17 0.36 0.55 0.69 0.71 0.73 0.82 1.05 1.38 1.32 1.00 0.87 0.97 1.10 0.93 0.75 0.60 0.48 0.40 0.33 0.29 0.30 0.29 0.28 0.29 0.30 0.33 0.35 0.35 0.33 0.33"}, "peaks_in_eV_(and_Mb)": {"r²SCAN, whole hole": "534.5 (0.70), 537.2 (1.35), 539.3 (1.18)", "r²SCAN, half a hole": "537.4 (0.92), 540.0 (1.70)", "LAK, whole hole": "537.2 (1.41), 539.4 (1.10)"}, "edge_eV": {"r²SCAN, whole hole": 533.11, "r²SCAN, half a hole": 533.0, "LAK, whole hole": 533.22}, "mean_energy_eV": {"r²SCAN, whole hole": 539.14, "r²SCAN, half a hole": 539.73, "LAK, whole hole": 539.15}}, "change_from_the_perfect_film_eV": {"edge": {"r²SCAN, whole hole": 2.13, "r²SCAN, half a hole": 2.23, "LAK, whole hole": 2.27}, "mean energy": {"r²SCAN, whole hole": 0.89, "r²SCAN, half a hole": 1.33, "LAK, whole hole": 0.91}}, "run_times": ["r²SCAN ground state, with core levels and field gradients, in VASP, 2 runs (180 to 181 atoms): 832 to 918 s each on 16 vCPUs (AMD EPYC).", "r²SCAN single point with a core hole, and its absorption at that density, in VASP, 2 runs (180 to 181 atoms): 1,780 to 3,037 s each on 16 vCPUs (AMD EPYC).", "r²SCAN single point with half a core hole, and its absorption at that density, in VASP, 2 runs (180 to 181 atoms): 2,099 to 2,145 s each on 16 vCPUs (AMD EPYC, Intel Xeon).", "LAK single point with a core hole, and its absorption at that density, in VASP, 2 runs (180 to 181 atoms): 1,667 to 2,440 s each on 16 vCPUs (Intel Xeon).", "LAK ground state, with core levels and field gradients, in VASP, 2 runs (180 to 181 atoms): 728 to 1,675 s each on 16 vCPUs (AMD EPYC, Intel Xeon)."]}